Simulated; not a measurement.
{"formula": "ScNb2C3", "space_group": "Pnma", "property": "orbital make-up of the electronic states", "method": {"name": "r²SCAN, with Löwdin's projections of the states", "program": "our DFT code", "known_error": "In our tests on 61 crystals, our DFT code and VASP agreed within 0.05 eV on a centre and 1 point on a share nine times in ten, but another choice of orbitals often changes a share by 10 to 60% of itself, and typically moves a centre by 0.1 eV, or by 0.3 for an early metal's d and 0.7 for a metal's p."}, "notes": ["Our DFT code projects the states on free atoms' orbitals, made orthogonal by Löwdin's method, and our own script averages over energy, so counts and shares are approximate.", "A shell's centre is the mean energy of the middle 80% of its filled states, over all its element's atoms, and its marks are the means around their 10% and 90% points. Its count includes its share of the bonds, so a formally empty shell has one too.", "Energies are from the Fermi level, and states are counted down to −17 eV. A shell may have gaps between its marks, so its centre is a mean and needn't be a level. Weight in a distant band can pull a mark far out, and the centre too.", "Densities of states are of both spins, and are converged to about 5%, except beside narrow peaks and in dips. Those at the Fermi level are averaged over about 0.1 eV, so beside a steep edge they take in its tail.", "The rest of the states lies in shells that aren't named, such as most elements' outer s, or in no orbital, as between the atoms. Most metals' empty p shells aren't projected on, so their neighbours' counts and shares take in part of that weight.", "The d shell of Sc is wide enough to take in part of the neighbours' states, so its weight in the filled states and at the Fermi level can be too high."], "values": {"filled_shells": {"Sc 3d": {"electrons_per_atom": 1.9, "centre_eV": null, "lower_mark_eV": null, "upper_mark_eV": -1.5}, "Nb 4d": {"electrons_per_atom": 3.8, "centre_eV": null, "lower_mark_eV": null, "upper_mark_eV": -1.7}, "C 2p": {"electrons_per_atom": 3.3, "centre_eV": -3.53, "lower_mark_eV": -5.4, "upper_mark_eV": -1.5}}, "states_at_the_fermi_level_per_eV_per_atom": 0.24, "mean_states_per_eV_per_atom_in_ranges_from_the_fermi_level": {"−1.5 to 0 eV": 0.19, "−0.3 to 0 eV": 0.24, "0 to 0.3 eV": 0.23, "0 to 1.5 eV": 0.33}, "shares_at_the_fermi_level_percent": {"Nb 4d": 51, "C 2p": 36, "Sc 3d": 9, "the rest": 4}, "states_at_the_fermi_level_per_eV_per_atom_of_its_element": {"Sc 3d": 0.13, "Nb 4d": 0.37, "C 2p": 0.17}}, "structure": {"cell": {"a": 6.381, "b": 4.516, "c": 9.573}, "sites": [["Sc", "4c", 0.1256, 0.25, 0.0811], ["Nb", "4c", 0.122, 0.25, 0.751], ["Nb", "4c", 0.1259, 0.25, 0.4162], ["C", "4c", 0.3672, 0.25, 0.5874], ["C", "4c", 0.3763, 0.25, 0.2502], ["C", "4c", 0.3782, 0.25, 0.915]], "relaxed_in": "r²SCAN", "starting_structure": "a calculated one from the Alexandria database"}, "ground_state": {"method": "r²SCAN", "program": "our DFT code", "energy_above_hull_meV_per_atom": 0, "magnetic_order": "none"}, "notes_on_the_results": {"notes": ["Part of Sc 3d lies far down, among the s bands, which pull its lower mark down to −9.8 eV, and can pull its centre too, which comes out at −3.56 eV, so neither is given as a value.", "Part of Nb 4d lies far down, among the s bands, which pull its lower mark down to −9.8 eV, and can pull its centre too, which comes out at −4.27 eV, so neither is given as a value.", "Within 1.5 eV of the Fermi level the density of states, per eV and atom and averaged over about 0.1 eV, is highest (0.44) at the upper end of that range. Within 1.5 eV of the Fermi level it is lowest (0.14) at −0.80 eV."]}, "run_times": {"this_property": ["Our DFT code, r²SCAN single point with density of states (24 atoms, 192 k-points, 1,155-point k-mesh for the density of states): 57 s on 16 vCPUs (AMD EPYC)."]}}